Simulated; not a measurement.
{"formula": "Li3BaTcN3", "space_group": "R-3", "property": "spin–orbit splittings at the band edges", "method": {"name": "r²SCAN with spin–orbit coupling", "program": "dft", "known_error": "In our tests on 11 semiconductors with no atom heavier than tellurium, r²SCAN's split-off energies were typically 5% under the measured ones (in Carrier and Wei, arXiv:cond-mat/0403409), while its gaps are usually too narrow, and its spin splittings have had only one test against measurement (Sakano et al., arXiv:1205.3005)."}, "notes": ["The bands, and so the gap, were made self-consistent with spin–orbit coupling, with no atom moved.", "The crystal has an inversion, which with time reversal keeps every level twofold, so no band's spins are split.", "Coordinates of k are in the reciprocal axes of the conventional cell."], "structure": {"cell": {"a": 5.97, "c": 19.893}, "sites": [["Li", "18f", 0.0258, 0.3915, 0.3676], ["Ba", "6c", 0, 0, 0.163], ["Tc", "6c", 0, 0, 0.4375], ["N", "18f", 0.0045, 0.2956, 0.5959]], "relaxed_in": "r²SCAN", "starting_structure": "a guess, made by putting other elements into a structure that a learned potential had relaxed, and scaling its cell"}, "values": {"r²SCAN_gap_without_the_coupling_eV": 0.82, "r²SCAN_gap_with_the_coupling_eV": 0.82, "valence_top_at": "near k = (0.25, 0.36, 0.82)", "conduction_bottom_at": "zone-boundary point k = (0.5, 0, 0.5)", "valence_spin_splitting_meV": 0, "valence_spin_splitting_coefficient_α_eV_Å": 0, "conduction_spin_splitting_meV": 0, "conduction_spin_splitting_coefficient_α_eV_Å": 0}, "ground_state": {"method": "r²SCAN", "program": "dft", "energy_above_hull_meV_per_atom": 0, "magnetic_order": "none"}, "notes_on_the_results": {"notes": ["Without the coupling, neither edge is a threefold level that lies clear of the other bands, so no split-off energy is given.", "The remaining notes are on the crystal's structure and ground state.", "At its size, the gap in r²SCAN is typically 20 to 40% too narrow, by our tests, and can be under half the real one."]}, "run_times": {"this_property": ["r²SCAN+SOC single point with band energies (16 atoms, 81 k-points, with a search for the band edges over many further k-points): 14 s on 16 vCPUs (Intel Xeon)."]}}